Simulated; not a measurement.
{"formula": "CuHg2InS4", "space_group": "Pmn2_1", "property": "surface energy and work function", "of": {"face": "(0 1 0)", "termination": "2 Hg, with 2 S at 0.08 Å beneath it as cut"}, "method": {"name": "r²SCAN on a slab", "program": "dft", "known_error": "In our r²SCAN tests, work functions were 0.2 eV too low on average and up to 0.7 (37 faces of 16 crystals), and five elements' mean surface energies within 21% of measurement; compounds' are untested."}, "notes": ["The surface stress is rough: in our test on one face of a metal, it went from 0.8 to 1.9 N/m with the mesh and the thickness.", "The cut breaks 7.5 Hg–S (2.57 Å) bonds per nm², for the two new faces together.", "The slab is bare and stoichiometric. A learned potential (PET-OMat) chose its cut and starting positions, from which r²SCAN relaxed it. A reconstruction may have been missed, and no other thickness was tried.", "The values leave out spin–orbit coupling.", "The remaining notes are on the crystal's structure and ground state.", "r²SCAN puts Cu's and Ag's filled d levels too high, so such a compound's gap is typically 0.6 to 1.1 eV too narrow, and can close."], "caution": "Some of these results are doubtful; see the notes after them.", "structure": {"cell": {"a": 8.022, "b": 7.059, "c": 6.648}, "sites": [["Cu", "2a", 0, 0.1621, 0], ["Hg", "4b", 0.2488, 0.3318, 0.4942], ["In", "2a", 0, 0.8377, 0.4979], ["S", "2a", 0, 0.1577, 0.6538], ["S", "2a", 0, 0.8601, 0.1239], ["S", "4b", 0.2359, 0.3202, 0.1069]], "relaxed_in": "r²SCAN", "starting_structure": "a calculated one from the Alexandria database", "slab": {"atoms": 32, "thickness_A": 14.1, "surface_cell": {"a": 6.65, "b": 8.02, "gamma": 90.0}}}, "values": {"surface_energy_J_per_m2": 0.25, "work_function_eV": null, "tensile_surface_stress_averaged_over_directions_N_per_m": 0.1, "outer_atoms_move_out_from_slab_middle_A": {"Hg": -0.6}}, "ground_state": {"method": "r²SCAN", "program": "dft", "energy_above_hull_meV_per_atom": 15, "magnetic_order": "none"}, "notes_on_the_results": {"notes": ["The crystal has next to no gap, but the slab has one of 0.46 eV, and its Fermi level is taken at the middle of that. So its levels are unreliable, and aren't given as values.", "The atoms of so soft a crystal can stay where the learned potential left them, with forces under the limit, so the outer atoms' moves are unsure."]}, "run_times": {"this_property": ["The learned potential PET-OMat, first guess at the structure, which DFT may not use (16 atoms): 16 s on 4 vCPUs (AMD EPYC).", "The learned potential PET-OMat, screening and relaxations of candidate slabs, 3 runs (at most 112 atoms): from 57 s (1 face) to 6.8 min (13 faces) on 16 vCPUs (AMD EPYC), summing to 8.9 min.", "r²SCAN relaxation in a fixed cell, 3 runs (32 atoms, cell with vacuum): from 80 s (30 k-points, 5 steps) to 2.0 min (24 k-points, 5 steps) on 16 vCPUs (AMD EPYC), summing to 5.0 min.", "r²SCAN single point, 6 runs: from 44 s (16 atoms, 630 k-points) to 2.3 min (32 atoms, 72 k-points, cell with vacuum) on 16 vCPUs (AMD EPYC), summing to 7.8 min.", "r²SCAN single point with band energies, 3 runs (32 atoms, cell with vacuum): from 2.3 min (63 k-points, bands at 16 k-points) to 3.5 min (54 k-points, bands at 14 k-points) on 16 vCPUs, summing to 8.7 min.", "Together these used 8.1 vCPU-hours.", "These runs were for 3 cuts of its faces together."]}}